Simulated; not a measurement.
{"formula": "CsLuZnTeSe2", "space_group": "Cmcm", "property": "electric field gradients and quadrupole couplings", "method": {"name": "r²SCAN+rVV10", "program": "dft", "known_error": "In our tests on 74 crystals, 83 quadrupole couplings of various elements lay typically 10% from the measured ones, and within 25% four times in five, though small ones can be far off."}, "notes": ["The gradients are for atoms at rest. Vzz is the tensor's principal value of largest size. A coupling is the size of eQVzz/h, for the isotope's tabulated quadrupole moment Q (Stone, IAEA, INDC(NDS)-0833, 2021).", "Spin–orbit coupling is left out, which can move the gradients at and beside Lu and Te. In our tests it moved some heavy elements' by next to nothing, and Bi's in Bi₂Se₃ by over half.", "The remaining notes are on the crystal's structure and ground state.", "The gap in r²SCAN+rVV10 is typically 20 to 30% too narrow, by our tests.", "With spin–orbit coupling a gap in r²SCAN+rVV10 is usually too narrow, so it needn't be nearer the real one than the gap without."], "caution": "Some of these results are doubtful; see the notes after them.", "values": {"sites": {"Cs": {"Vzz_1e21_V_per_m2": -4.42, "asymmetry": 0.93, "isotope": "133Cs", "quadrupole_coupling_size_MHz": 0.366, "highest_NQR_line_MHz": 0.071}, "Lu": {"Vzz_1e21_V_per_m2": 11.9, "asymmetry": 0.32, "isotope": "175Lu", "quadrupole_coupling_size_MHz": 1002, "highest_NQR_line_MHz": 212}, "Zn": {"Vzz_1e21_V_per_m2": -2.98, "asymmetry": 0.88, "Vzz_axis": "along c", "isotope": "67Zn", "quadrupole_coupling_size_MHz": 8.8, "highest_NQR_line_MHz": 2.37}, "Te": {"Vzz_1e21_V_per_m2": -10.2, "asymmetry": 0.8}, "Se": {"Vzz_1e21_V_per_m2": 14.6, "asymmetry": 0.23}}}, "structure": {"cell": {"a": 4.143, "b": 16.52, "c": 11.152}, "sites": [["Cs", "4c", 0, 0.2378, 0.25], ["Lu", "4a", 0, 0, 0], ["Zn", "4c", 0, 0.5315, 0.25], ["Te", "4c", 0, 0.9286, 0.25], ["Se", "8f", 0, 0.3919, 0.5635]], "relaxed_in": "r²SCAN+rVV10", "starting_structure": "a calculated one from the Open Quantum Materials Database"}, "ground_state": {"method": "r²SCAN+rVV10", "program": "dft", "energy_above_hull_meV_per_atom": 27, "magnetic_order": "none"}, "notes_on_the_results": {"notes": ["Where the asymmetry is near 1, Vzz's sign and axis say little."]}, "run_times": {"this_property": ["r²SCAN+rVV10 single point with electric field gradients (12 atoms, 120 k-points): 76 s on 4 vCPUs (Intel Xeon)."]}}